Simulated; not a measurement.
{"defect": "a vacancy of O", "place": "2.0 Å from the electrode's outer plane at interface 1", "stack": "amorphous Ta₂O₅ between TiN(001) electrodes with 5.2 more O per nm²", "series": ["A vacancy of O, in a stack of amorphous Ta₂O₅ between TiN(001) electrodes with 5.2 more O per nm², by its depth", "A vacancy of O at the interface, for amorphous Ta₂O₅ between electrodes, by the electrode"], "model": "The clean cell has 282 atoms and an area of 116 Å², with sides of 10.8 and 10.8 Å. It repeats the electrode and the oxide with no vacuum, so it's a shorted capacitor with two interfaces, whose outer planes of metal are 21.3 Å apart. The electrode is 5 atomic planes of rock-salt TiN(001). It has r²SCAN's lattice. The oxide has 6 O atoms beyond its formula for each interface. So thin a glass lies partly in layers along the electrodes. The learned potential PET-MAD melted the oxide and cooled it over 19 ps to its bulk's density, with springs that kept the electrode whole and the layers from mixing. r²SCAN took the lowest of 3 such stacks, tried 28 local disturbances on it (none of the last round lowered it by over 0.06 eV), and relaxed its atoms and period. It is one model, and a real interface has many structures. A barrier comes from a straight line through the oxide's inner potentials, extended towards the metal, though in a glass they can bend. ", "method": "Plane-wave PAW DFT, with waves that fade out about a cutoff of 510 eV and end at 561, a shifted 2×2×1 k-mesh and 0.2 eV of Gaussian smearing, extrapolated to none. The meta-GGA r²SCAN relaxed all the atoms. The screened hybrid HSE06, the meta-GGA LAK and the GGA PBEsol are single points on its structures. Each functional's last run had a search for lower electronic states, and a free spin unless a note says otherwise. A hybrid gives the oxide the widest gap of these, and is the least suited to the metal. The learned potential PET-MAD relaxed 11 starts at this site. r²SCAN relaxed 3 of the resulting forms. Before r²SCAN's lowest form was chosen, another learned potential relaxed 64 distortions of the best so far, which gave no new form to try. The lattice is the clean stack's. Every formation energy includes r²SCAN's step to a 4×4×1 mesh, which is +0.10 eV. The oxide's band edges are its bulk's in the same functional, lined up by the potential at its inner atoms. A glass's lie in the tails of its bands. The cell is neutral, so any charge on the defect comes from the electrodes, whose Fermi level sets it. Every value is for this cell's 8.6 × 10¹³ defects per cm², with no correction to a lone defect. Inside the oxide that density favours smaller charges, lowers a positive defect's levels and raises a negative one's. No value has vibrations or temperature.", "known_errors": "Against 10 measured barriers for electrons, in stacks with stoichiometric interfaces, HSE06 was 1.34 eV off on average (42% of their size), mostly too low. That failed our check, as it did no better between like cases than predicting no change. Against 8 measured barriers for electrons, in stacks with oxidised interfaces, HSE06 was 0.80 eV off on average (25% of their size), mostly too low. That failed our check, as it did no better between like cases than predicting no change. A defect's shift of the barrier had the measured sign in 9 of 9 cases in HSE06, as a median over sites, though 7 of those medians were under 0.1 eV. No formation energy or size of a shift was checked. Where this model's barriers differ from a real gate's, a defect inside the oxide can take another charge there, and its energy differs by about its charge times that. In r²SCAN, doubling the cell's area (at one k-point) lowered the formation energies of charged defects inside the oxide by 0.07 to 0.21 eV in HfO₂ (four cases, averaging 3.5% of their mean size) and by 0.4 to 0.5 eV in SiO₂ (three, 23%). It moved two in amorphous Al₂O₃ by −0.1 and +0.7 eV, the second of which had rebuilt the small cell's glass, and two at an interface by up to 0.06 eV. A harder search, from other random starts, agreed within 0.02 eV in 22 of 23 sampled cases, and lowered one O vacancy in a glass by 1.4 eV (23%). Both used only PET-MAD. Further starts from another learned potential lowered 5 of 50 cases by over 0.1 eV, by a median of 0.4 eV (19%) and up to 4.8, and the method says whether this case had those. No search annealed, so a lower form can still be missed, above all in a glass.", "conventions": "A formation energy exchanges atoms with O₂ molecules. Edges and peaks count from the Fermi level, and the near atoms' places from the defect, with z rising through the oxide from interface 1 to 2. The barrier runs from the Fermi level to the oxide's conduction edge. The bands' shift fades towards a far electrode because the two are shorted. The barrier's shift follows that of the bands back to the nearer interface, and a positive one raises the electrode's effective work function. A peak is one in the density of Kohn–Sham states on the oxide's atoms near the defect, between −5 and +2.8 eV, and isn't a charge transition level. An orbital of both spins that lay wholly on those atoms would count as two states. The energy of moving this site's O atom elsewhere is the vacancy's formation energy plus that of the O in its new place, in a separate cell with r²SCAN's structure, so the two don't interact. A negative scavenging energy means that the electrode's interior would take it. An O that is added at the interface often takes another's site and pushes that one along it or into the oxide, so its energy depends on this model's structure.", "the_site_in_the_clean_stack_in_r²SCAN": [{"atom": "O234", "bonds_angstrom": ["Ti 1.84", "Ta 1.89"], "bader_charge": -1.15}], "formation_energy_eV": {"HSE06": 3.79, "LAK": 4.22, "r²SCAN": 4.06, "PBEsol": 3.66}, "scavenging_energies_eV": {"on an inner site of the electrode's N, which is pushed towards the interface or into it": {"HSE06": 4.02, "LAK": 4.57, "r²SCAN": 4.22, "PBEsol": 3.65}, "in a vacancy of N that the electrode already has": {"HSE06": -0.48, "LAK": -0.38, "r²SCAN": -0.66, "PBEsol": -0.71}}, "moving_its_O_to_the_nearer_interface_eV": {"HSE06": 2.7, "LAK": 2.65, "r²SCAN": 2.56, "PBEsol": 2.42}, "electron_barrier_of_the_clean_interface_eV": {"HSE06": 1.35, "LAK": 1.17, "r²SCAN": 1.09, "PBEsol": 0.96}, "shift_of_that_barrier_eV": {"HSE06": -0.04, "LAK": -0.03, "r²SCAN": -0.02, "PBEsol": 0.01}, "agreement_of_the_functionals": {"formation_energy": "the same sign in all, with a spread of 0.56 eV, or 14% of its mean size", "shift_of_the_barrier": "within 0.02 eV of zero in some, with a spread of 0.05 eV"}, "relaxed_structure": {"r²SCAN": {"bonds_angstrom": {"Ti126": {"N92": 1.97, "N106": 2.08, "N122": 2.11, "N115": 2.13, "N114": 2.14}, "Ta157": {"O268": 1.83, "O185": 1.86, "O209": 1.87, "O181": 1.88}}, "distances_across_the_vacancy_angstrom": {"Ti126–Ta157": {"now": 4.42, "clean": 3.71}}, "new_bonds_between_host_atoms_angstrom": {"O164–Ta237": 2.7, "Ta224–O273": 2.27}, "broken_bonds_angstrom": {"Ti117–O250": 2.92, "O194–Ta224": 3.46, "Ta228–O276": 3.3}, "largest_move_of_a_host_atom_angstrom": {"within 5 Å": 1.06, "beyond": 0.84}, "near_atoms_angstrom": {"O209": [-1.07, -0.08, 1.09], "Ti126": [-0.46, -0.18, -2.15], "Ta157": [0.4, 0.39, 2.14], "N114": [1.62, 0.26, -2.03], "O181": [2.15, -0.1, 1.66], "N115": [-0.85, 1.91, -2.02], "O275": [1.34, 2.59, 0.18], "O212": [2.14, -2.06, -0.11], "N122": [-0.05, -2.25, -2.09], "Ti119": [1.22, 2.35, -1.64], "N106": [-2.5, -0.62, -2.09], "O222": [-3.09, 1.29, -0.07], "Ti125": [2.01, -1.87, -2.01], "Ta149": [-3.11, 0.15, 1.47], "O185": [0.13, 2.08, 2.89], "O268": [0.24, -0.78, 3.53], "Ti109": [-2.94, 1.51, -1.86], "N92": [-0.43, -0.17, -4.12]}}}, "electrons": {"HSE06": {"oxide_edges_nearest_the_defect_in_the_clean_stack_eV": {"valence": -3.43, "conduction": 1.35}, "those_edges_as_the_layer_of_defects_shifts_them_eV": {"valence": -3.56, "conduction": 1.22}, "peaks_that_it_adds_in_that_gap": "none found", "bader_electrons_gained_by_the_electrode": 0.82, "bader_charges": {"Ti126": 1.98, "Ta157": 2.97}, "their_changes_from_the_clean_stack": {"Ti126": -0.16, "Ta157": -0.11}, "spin_on_the_near_atoms_muB": 0.0, "shift_of_the_oxide's_bands_eV_by_distance_from_that_interface": {"5 Å": -0.13, "8 Å": -0.03, "11 Å": -0.01, "14 Å": -0.02, "17 Å": -0.03}}, "LAK": {"oxide_edges_nearest_the_defect_in_the_clean_stack_eV": {"valence": -2.74, "conduction": 1.17}, "those_edges_as_the_layer_of_defects_shifts_them_eV": {"valence": -2.88, "conduction": 1.04}, "peaks_that_it_adds_in_that_gap": "none found", "bader_electrons_gained_by_the_electrode": 0.81, "bader_charges": {"Ti126": 1.98, "Ta157": 2.97}, "their_changes_from_the_clean_stack": {"Ti126": -0.16, "Ta157": -0.12}, "spin_on_the_near_atoms_muB": 0.0, "shift_of_the_oxide's_bands_eV_by_distance_from_that_interface": {"5 Å": -0.11, "8 Å": -0.02, "11 Å": 0.0, "14 Å": -0.01, "17 Å": -0.03}}, "r²SCAN": {"oxide_edges_nearest_the_defect_in_the_clean_stack_eV": {"valence": -2.63, "conduction": 1.09}, "those_edges_as_the_layer_of_defects_shifts_them_eV": {"valence": -2.75, "conduction": 0.97}, "peaks_that_it_adds_in_that_gap": "none found", "bader_electrons_gained_by_the_electrode": 0.78, "bader_charges": {"Ti126": 1.92, "Ta157": 2.9}, "their_changes_from_the_clean_stack": {"Ti126": -0.15, "Ta157": -0.11}, "spin_on_the_near_atoms_muB": 0.0, "shift_of_the_oxide's_bands_eV_by_distance_from_that_interface": {"5 Å": -0.11, "8 Å": -0.01, "11 Å": 0.01, "14 Å": -0.01, "17 Å": -0.02}}, "PBEsol": {"oxide_edges_nearest_the_defect_in_the_clean_stack_eV": {"valence": -2.3, "conduction": 0.96}, "those_edges_as_the_layer_of_defects_shifts_them_eV": {"valence": -2.39, "conduction": 0.87}, "peaks_that_it_adds_in_that_gap": "none found", "bader_electrons_gained_by_the_electrode": 0.72, "bader_charges": {"Ti126": 1.81, "Ta157": 2.77}, "their_changes_from_the_clean_stack": {"Ti126": -0.15, "Ta157": -0.11}, "spin_on_the_near_atoms_muB": 0.0, "shift_of_the_oxide's_bands_eV_by_distance_from_that_interface": {"5 Å": -0.07, "8 Å": 0.0, "11 Å": 0.02, "14 Å": 0.0, "17 Å": -0.02}}}, "run_times": ["search of the defect's forms with the learned potential PET-MAD, 5 runs (281 to 283 atoms): 94 to 570 s each on 16 vCPUs (AMD EPYC, Intel Xeon).", "relaxation with r²SCAN, 23 runs (281 to 283 atoms): 140 to 1,892 s each on 16 vCPUs (AMD EPYC, Intel Xeon).", "single point with r²SCAN, 12 runs (281 to 283 atoms): 332 to 1,446 s each on 32 vCPUs (AMD EPYC, Intel Xeon).", "relaxations with a learned potential, and not DFT, 5 runs (281 to 283 atoms): 8 to 14 s each on one shared H100.", "single point with HSE06, 5 runs (281 to 283 atoms): 217 to 272 s each on one H200.", "single point with LAK, 6 runs (281 to 283 atoms): 669 to 1,601 s each on 32 vCPUs (AMD EPYC, Intel Xeon).", "single point with PBEsol, 6 runs (281 to 283 atoms): 450 to 1,125 s each on 32 vCPUs (AMD EPYC, Intel Xeon).", "survey of an interstitial's places with the learned potential PET-MAD, 2 runs (283 atoms): 75 to 298 s each on 16 vCPUs (AMD EPYC, Intel Xeon).", "single point with HSE06 (283 atoms): 294 s on one H100."]}